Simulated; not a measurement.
{"formula": "Pd2Pt3Zn4", "space_group": "P-3m1", "property": "optical response and colour of a metal", "method": {"name": "r²SCAN", "program": "dft", "known_error": "In our tests on 21 metals, its reflectance near 633 nm missed the measured one by 4 percentage points in the median, but by 19 to 28 in copper, TiN and AuAl₂, and in an earlier test by 38 in VN."}, "notes": ["The spectrum is that of independent particles, without local fields or spin–orbit coupling. The free electrons' damping isn't calculated, but taken as 0.1 eV. The transitions between bands are smeared by 0.1 eV, and their lifetimes, which would smooth peaks and dips, are left out.", "A reflectance is a flat surface's at normal incidence, and the colour is that of its mirror reflection in daylight. They and ε are means over polarisations. The film is free-standing and has that mean ε, and the sunlight is AM1.5G. The sphere is far smaller than the wavelength, and a value for a range is a mean over photon energy.", "The lowest plasmon is taken as the first energy at which ε₁ rises through zero with an ε₂ under 2, or under 5 if that zero is sharp. The strongest peak of energy loss can lie far higher. Over 8 eV ε₁ often grazes zero, so the plasmon can be many eV wide, and another zero could have counted. Its energy hasn't been tested against measurement."], "values": {"unscreened_plasma_energy_of_free_electrons_eV": 5.5, "least_unscreened_plasma_energy_over_polarisations_eV": 4.7, "polarisation_of_plasmon_and_onset": "across c", "lowest_plasmon_eV": 18.85, "interband_onset_eV": null, "reflectance_percent": {"450 nm": 50, "550 nm": 59, "633 nm": 64, "650 nm": 65}, "permittivity_at_633_nm": {"ε1": -9.3, "ε2": 15}, "interband_ε2": {"0.5 eV": 73, "0.75 eV": 67, "1 eV": 40, "1.25 eV": 27, "1.5 eV": 21, "2 eV": 14, "3 eV": 8.9, "5 eV": 6.2}, "plasmonic_quality_−ε1/ε2_at_633_nm": 0.63, "colour_CIELAB": {"L*": 82, "a*": 0, "b*": 9, "C*": 9}, "sunlight_absorbed_by_an_opaque_piece_percent": 33, "daylight_through_a_10_nm_film_percent": 31, "width_of_hyperbolic_range_eV": 0.0, "absorption_of_a_small_sphere_in_water_um2_per_um3": {"400 to 700 nm": 23, "700 to 1350 nm": 4.2}, "mean_interband_ε2_from_800_to_2500_nm": 45}, "structure": {"cell": {"a": 4.283, "c": 8.068}, "sites": [["Pd", "2d", "1/3", "2/3", 0.2133], ["Pt", "1a", 0, 0, 0], ["Pt", "2d", "1/3", "2/3", 0.5784], ["Zn", "2c", 0, 0, 0.3349], ["Zn", "2d", "1/3", "2/3", 0.8923]], "relaxed_in": "r²SCAN", "starting_structure": "a calculated one from the Alexandria database"}, "ground_state": {"method": "r²SCAN", "program": "dft", "energy_above_hull_meV_per_atom": 44, "magnetic_order": "none"}, "notes_on_the_results": {"notes": ["The free electrons' plasma energy is 5.50 eV (5.9 across c and 4.7 along c). The plasmon is given for light polarised across c, where the crystal conducts best. That polarisation's ε₁ first rises through zero at 4.49 eV, but with an ε₂ of 6.0 that is too damped to count as a plasmon. The lowest zero that is sharp, or has little loss, is the plasmon at 18.85 eV.", "For light polarised across c, the ε₂ of the transitions between bands is already over 1 at 0.3 eV, the lowest energy that is looked at, so no onset is given. A clear window, in which it stays under 1 just above the plasmon, is looked for only where the plasmon lies under 5 eV.", "The absorption of a small sphere of it in water has no strong, clear peak between 0.5 and 5 eV, but rises to 56 μm² per μm³ by 5 eV. The sphere's plasmon needs ε₁ near −3.5 and a small ε₂.", "From 4.23 eV to 4.48 eV, ε₁ is negative for one polarisation and positive for another. But to count as hyperbolic it has to be larger in size than ε₂ in both, and no such range is 0.05 eV wide. Within that stretch it comes nearest at 4.34 eV, where ε is −0.39 + 6.1i across c and 0.38 + 5.4i along c."]}, "run_times": {"this_property": ["r²SCAN single point with independent-particle optics (9 atoms, 576 k-points, 136 bands, k·p interpolation between the k-points): 95 s on 4 vCPUs (AMD EPYC)."]}}